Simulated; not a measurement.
{"formula": "AgAlS0.75Se1.25", "space_group": "I-42d", "property": "random alloy", "of": {"alloy": "AgAl(S1-xSex)2", "x": 0.625}, "method": {"name": "r²SCAN on a special quasirandom cell of 96 atoms, at 0 K and without the entropy of mixing; the gap is HSE06's without spin–orbit coupling, self-consistent on one k-point, plus what a dense mesh adds in the end members, and with degenerate band edges averaged", "program": "The DFT code, and icet 4.0 for the arrangement", "known_error": "In our tests on 14 alloys of tetrahedral semiconductors, the gap (with spin–orbit coupling, where that was calculated) was on average 0.2 eV narrower than the measured one (mostly at low temperature); outside the nitrides the bowing was on average 0.1 eV off, and usually too small; and six alloys' interaction parameters lay on average 0.03 eV from those fitted to phase diagrams, usually above."}, "notes": ["The gap with spin–orbit coupling is HSE06's, less the 0.02 eV that the coupling takes from the end members' gaps in r²SCAN, in proportion.", "The distances are means over each shared site's 4 nearest atoms.", "The formation energy is relative to fcc Ag, fcc Al, orthorhombic S₈ and trigonal Se."], "structure": {"cell": {"a": 5.898, "c": 10.699}, "sites": [["Ag", "4a", 0, 0, 0], ["Al", "4b", 0, 0, 0.5], [{"S": 0.375, "Se": 0.625}, "8d", 0.2902, 0.25, 0.125]], "relaxed_in": "r²SCAN", "starting_structure": "one between the relaxed AgAlS2 and AgAlSe2, both begun in the structure of AgAlS2, which is a measured one from the Crystallography Open Database"}, "values": {"band_gap_eV": 2.55, "band_gap_with_spin_orbit_eV": 2.53, "gap_type": "direct", "valence_top_at": "Γ", "conduction_bottom_at": "Γ", "bowing_at_this_x_eV": 0.34, "end_members_gaps_in_this_structure_eV": {"AgAlS2": 3.16, "AgAlSe2": 2.31}, "mixing_energy_meV_per_atom": 5.2, "interaction_parameter_eV_per_shared_site": 0.044, "formation_energy_eV_per_atom": -0.8, "density_g_per_cm3": 4.6, "volume_Å3_per_atom": 23.26, "volume_above_vegards_law_percent": -0.2, "mean_nearest_neighbour_distances_Å": {"Ag–S": 2.57, "Ag–Se": 2.67, "Al–S": 2.27, "Al–Se": 2.39}}, "ground_state": {"method": "r²SCAN", "program": "dft", "energy_above_hull_meV_per_atom": 5}, "notes_on_the_results": {"notes": ["The structure is the supercell's average, in AgAlS2's symmetry, and the atoms lie up to 0.26 Å from its sites. A learned potential took the relaxation's first steps, and DFT finished it."]}, "run_times": {"this_property": ["r²SCAN single point, 6 runs (8 atoms): from 5 s (245 k-points) to 20 s (96 k-points) on 4 vCPUs (AMD EPYC), summing to 72 s.", "r²SCAN relaxation, 2 runs (8 atoms, 75 k-points, 4 steps): 5 to 14 s each on 4 vCPUs (AMD EPYC).", "r²SCAN relaxation (96 atoms, 2×2×2 k-mesh, 4 steps): 1.9 min on 16 vCPUs (AMD EPYC).", "r²SCAN single point with band energies, 6 runs (8 atoms): from 5 s (75 k-points, bands at 39 k-points) to 16 s (75 k-points, bands at 49 k-points) on 4 vCPUs (AMD EPYC), summing to 51 s.", "r²SCAN single point with band energies (96 atoms, 1 k-point, bands at 9 k-points): 92 s on 16 vCPUs (AMD EPYC).", "The learned potential PET-MAD, first guess at the structure, which DFT may not use (8 atoms): 10 s on 4 vCPUs (AMD EPYC).", "The learned potential PET-MAD, relaxations of the shaken end members, with the choice of their supercell (96 atoms): 66 s on 4 vCPUs (AMD EPYC).", "HSE06 single point with band energies, 4 runs (8 atoms, bands at 4 k-points): from 19 s to 34 s (both of those: 12 k-points) on 16 vCPUs (AMD EPYC), summing to 1.9 min.", "icet and the learned potential PET-MAD, search for a special quasirandom structure, and its relaxation to start DFT from (96 atoms): 42 s on 4 vCPUs (Intel Xeon).", "r²SCAN+SOC single point with band energies, 2 runs (8 atoms, 12 k-points, bands at 4 k-points): 16 to 26 s each on 4 vCPUs (AMD EPYC).", "HSE06 single point with unfolded bands (96 atoms, 1 k-point, bands at 3 k-points): 29 min on 32 vCPUs (AMD EPYC).", "Together these used 17 vCPU-hours.", "Its runs, timed or not, include those on its pure end members."]}}